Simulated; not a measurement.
{"material": "amorphous Al₆₇B₁₇Ge₁₆ oxide", "family": "silicate glasses and oxynitrides", "design": {"base": "Al", "second": "Ge", "second_percent": 16, "third": "B", "third_percent": 17, "fourth": null, "fourth_percent": 0, "nitrogen": 0}, "nominal_atomic_percent": {"Al": 25.97, "B": 6.59, "Ge": 6.2, "O": 61.24}, "method": "One cell of this glass, which learned potentials quenched from the melt and DFT then relaxed. One cell's values scatter about the glass's. Springs kept the hot anions from pairing. So fast a quench leaves more disorder than a real glass has, and the composition may really crystallise or unmix. VASP then calculated the cells in r²SCAN+rVV10 at one k-point, without spin. A cell counts as relaxed if no force is over 0.15 eV/Å. A learned potential proposes how the ions follow a strain or a field, and directions in which it slides are pinned. That can leave one cell's modulus a fifth too high. The moduli are Voigt's averages, an upper bound. Neighbours are counted within 1.32 times the cation's usual distance to its three nearest anions, and their means are over the cations. The mean bond length averages each kind of bond's median. The formation energy is from the elements' crystals and molecules, whose runs had their own cutoff and k-meshes, with no correction. The electrons' responses are plain r²SCAN's. The spectrum is of independent electrons on a finer mesh, with the empty bands raised by HSE06's shift. Tauc's line is fitted where α is 30,000 to 200,000 per cm, and no gap is given where it ends well below the cells' lowest transitions. The index is at 633 nm, from ε∞ in a finite field, with that spectrum's dispersion.", "check_against_measurements": {"summary": "Against measurements on dense films and bulk glasses of oxides and oxynitrides, this method's mean error, and its root-mean-square error in a change, were: density 1% low and 5% (45 cases); Young's modulus 18% low and 21% (29 cases); index 1% high and 3% (34 cases); dielectric constant κ 3% low and 37% (76 cases); Tauc gap 13% low and 23% (31 cases, and 1 with no value). Over amorphous materials of all sorts, they were 1% high and 2% for 50 bond lengths, and 1% high and 13% for 53 coordination numbers. No formation energy or thermal conductivity was compared.", "properties": {"density": {"bar": "met", "least_change_taken_as_resolved": "12%"}, "Young's modulus": {"bar": "missed, with an error in a change of 21% (23% among films), against a bar of 11% and 64% for predicting no change", "least_change_taken_as_resolved": "26%"}, "refractive index": {"bar": "missed, with an error in a change of 4.1% among films, against a bar of 3.5% and 19% for predicting no change", "least_change_taken_as_resolved": "7%"}, "dielectric constant κ": {"bar": "missed, with an error in a change of 37% (45% among films), against a bar of 15% and 90% for predicting no change", "least_change_taken_as_resolved": "45%"}, "Tauc gap": {"bar": "missed, with an error in a change of 23%, against a bar of 9% and 39% for predicting no change", "least_change_taken_as_resolved": "26%"}, "mean bond length": {"bar": "missed, with an error in a change of 2.7% among films, against a bar of 2% and 22% for predicting no change", "least_change_taken_as_resolved": "4%"}, "mean coordination number": {"bar": "missed, with an error in a change of 13% (15% among films), against a bar of 10% and 69% for predicting no change", "least_change_taken_as_resolved": "17%"}}}, "atoms_in_the_cell": {"Al": 25, "B": 7, "Ge": 6, "O": 60}, "density_g_per_cm3": 3.258, "youngs_modulus_gpa": 108.997, "mean_coordination": 4.421, "mean_bond_length_angstrom": 1.771, "formation_energy_ev_per_atom": -2.809, "static_dielectric_constant": 7.894, "refractive_index": 1.665, "tauc_gap_ev": 5.018, "bulk_modulus_gpa": 89.141, "shear_modulus_gpa": 42.045, "electronic_dielectric_constant": 2.73, "hse06_gap_between_levels_at_gamma_ev": 4.768, "failures": [], "structure_from_the_learned_potential": {"cubic_cell_side_angstrom": 10.309, "positions_angstrom": {"Al": [[10.029, 0.69, 8.609], [2.453, 8.729, 8.049], [6.952, 8.978, 4.749], [2.206, 2.801, 1.529], [4.871, 7.665, 6.482], [1.501, 7.126, 5.305], [3.625, 6.524, 9.35], [2.536, 4.156, 9.154], [9.72, 3.531, 2.02], [0.67, 8.026, 10.177], [3.401, 4.904, 4.429], [4.829, 0.087, 6.68], [4.873, 3.868, 7.194], [1.842, 7.701, 2.392], [7.785, 3.938, 5.38], [10.005, 8.402, 7.701], [6.665, 8.035, 0.054], [7.03, 3.067, 1.016], [2.87, 1.341, 8.764], [0.152, 4.788, 4.884], [7.851, 3.576, 8.284], [7.304, 9.493, 8.075], [7.506, 6.584, 7.585], [4.648, 0.314, 1.374], [3.986, 8.409, 3.988]], "B": [[3.184, 0.662, 3.214], [6.514, 1.426, 4.857], [1.367, 5.419, 1.064], [8.499, 10.237, 0.458], [4.637, 4.261, 2.397], [4.601, 7.87, 1.209], [9.092, 7.402, 5.272]], "Ge": [[0.813, 1.638, 4.162], [8.857, 5.944, 10.302], [0.349, 3.072, 7.193], [8.43, 0.833, 3.046], [5.859, 6.154, 4.497], [5.518, 1.548, 9.415]], "O": [[6.786, 2.891, 9.508], [2.345, 0.789, 4.267], [4.095, 6.674, 5.076], [9.398, 0.778, 10.248], [2.513, 2.62, 10.039], [8.842, 7.331, 6.664], [9.351, 4.279, 6.257], [8.137, 5.31, 8.688], [5.587, 3.864, 1.58], [6.727, 3.828, 6.945], [1.257, 7.984, 6.823], [4.06, 0.555, 9.98], [1.175, 1.589, 7.959], [2.145, 8.163, 4.071], [9.514, 7.56, 9.176], [7.599, 9.577, 9.951], [5.43, 1.326, 5.594], [6.06, 0.458, 8.136], [3.166, 1.303, 1.999], [6.016, 1.39, 0.896], [6.948, 0.3, 4.009], [2.299, 7.724, 9.543], [3.351, 3.774, 2.672], [0.818, 9.484, 8.795], [8.502, 8.297, 4.509], [0.743, 2.168, 2.505], [9.184, 2.421, 8.032], [7.695, 6.893, 0.837], [5.445, 8.972, 1.122], [6.188, 6.46, 6.387], [0.266, 6.191, 0.414], [6.445, 9.133, 6.434], [2.55, 5.369, 0.103], [1.289, 4.305, 7.939], [6.769, 7.811, 8.583], [3.946, 7.631, 7.904], [5.881, 7.87, 3.892], [4.92, 6.984, 0.218], [10.133, 6.633, 4.844], [7.405, 2.404, 4.691], [1.83, 5.371, 5.061], [8.283, 2.316, 2.12], [0.914, 8.729, 1.42], [0.92, 4.052, 1.179], [1.665, 6.002, 2.305], [7.315, 5.277, 4.384], [8.378, 9.935, 1.806], [8.538, 4.273, 0.775], [4.365, 2.388, 8.186], [4.232, 10.077, 3.167], [4.788, 5.357, 3.254], [4.3, 4.031, 5.598], [3.676, 7.795, 2.182], [3.274, 10.296, 7.641], [4.021, 4.944, 8.425], [9.559, 4.106, 3.632], [9.662, 0.684, 4.288], [0.916, 2.85, 5.446], [4.18, 9.083, 5.632], [8.971, 9.899, 7.577]]}}, "structure_relaxed_by_dft": {"cubic_cell_side_angstrom": 10.303, "positions_angstrom": {"Al": [[10.025, 0.692, 8.602], [2.453, 8.728, 8.054], [6.937, 8.977, 4.738], [2.208, 2.794, 1.538], [4.85, 7.651, 6.474], [1.513, 7.121, 5.305], [3.618, 6.519, 9.344], [2.556, 4.143, 9.148], [9.711, 3.523, 2.009], [0.671, 8.032, 10.17], [3.397, 4.909, 4.414], [4.825, 0.08, 6.673], [4.874, 3.866, 7.183], [1.835, 7.706, 2.389], [7.789, 3.941, 5.38], [9.998, 8.392, 7.692], [6.66, 8.03, 0.049], [7.029, 3.059, 1.011], [2.864, 1.33, 8.767], [0.15, 4.801, 4.871], [7.843, 3.572, 8.287], [7.292, 9.49, 8.061], [7.499, 6.573, 7.576], [4.655, 0.311, 1.378], [3.98, 8.399, 3.986]], "B": [[3.197, 0.661, 3.23], [6.496, 1.435, 4.853], [1.374, 5.412, 1.061], [8.486, 10.234, 0.457], [4.636, 4.259, 2.387], [4.596, 7.866, 1.206], [9.083, 7.405, 5.261]], "Ge": [[0.817, 1.635, 4.169], [8.859, 5.943, 10.294], [0.345, 3.081, 7.192], [8.425, 0.825, 3.045], [5.853, 6.138, 4.506], [5.506, 1.544, 9.414]], "O": [[6.778, 2.888, 9.503], [2.352, 0.784, 4.281], [4.072, 6.671, 5.066], [9.385, 0.783, 10.236], [2.517, 2.615, 10.046], [8.831, 7.325, 6.657], [9.357, 4.282, 6.252], [8.136, 5.304, 8.675], [5.58, 3.852, 1.568], [6.724, 3.827, 6.942], [1.259, 7.979, 6.821], [4.05, 0.542, 9.981], [1.177, 1.595, 7.962], [2.141, 8.161, 4.066], [9.514, 7.557, 9.173], [7.581, 9.577, 9.939], [5.403, 1.327, 5.583], [6.05, 0.461, 8.123], [3.18, 1.31, 2.014], [6.021, 1.385, 0.904], [6.938, 0.304, 4.004], [2.308, 7.73, 9.559], [3.345, 3.775, 2.681], [0.822, 9.479, 8.792], [8.49, 8.307, 4.504], [0.745, 2.157, 2.505], [9.172, 2.416, 8.027], [7.688, 6.888, 0.835], [5.45, 8.967, 1.124], [6.171, 6.45, 6.388], [0.277, 6.19, 0.409], [6.435, 9.132, 6.423], [2.562, 5.363, 0.102], [1.284, 4.309, 7.959], [6.768, 7.806, 8.571], [3.932, 7.618, 7.899], [5.867, 7.862, 3.894], [4.921, 6.981, 0.211], [10.133, 6.639, 4.834], [7.393, 2.413, 4.692], [1.829, 5.364, 5.063], [8.279, 2.311, 2.118], [0.898, 8.733, 1.422], [0.922, 4.043, 1.176], [1.673, 6.001, 2.307], [7.334, 5.291, 4.391], [8.373, 9.917, 1.808], [8.537, 4.263, 0.766], [4.347, 2.396, 8.18], [4.244, 10.066, 3.176], [4.797, 5.362, 3.24], [4.323, 4.046, 5.578], [3.665, 7.799, 2.176], [3.273, 10.285, 7.639], [4.031, 4.941, 8.415], [9.566, 4.097, 3.622], [9.657, 0.677, 4.297], [0.929, 2.846, 5.454], [4.168, 9.073, 5.63], [8.965, 9.892, 7.575]]}}, "run_times": ["melt and quench on the learned potential PET-MAD-S 1.6 (with VASP's single points, to correct its pressure), 6 runs (98 to 103 atoms): 6,114 to 6,557 s each on 4 vCPUs (AMD EPYC).", "r²SCAN+rVV10 relaxation in VASP, 6 runs (98 to 103 atoms): 324 to 2,137 s each on 16 vCPUs (AMD EPYC, Intel Xeon).", "r²SCAN response to a field in VASP, 4 runs (98 to 103 atoms): 1,024 to 1,337 s each on 16 vCPUs (AMD EPYC).", "r²SCAN+rVV10 force constants in VASP, 4 runs (98 to 103 atoms): 734 to 1,047 s each on 16 vCPUs (AMD EPYC, Intel Xeon).", "r²SCAN+rVV10 elastic constants in VASP, 6 runs (98 to 103 atoms): 1,377 to 1,856 s each on 16 vCPUs (AMD EPYC, Intel Xeon).", "HSE06 levels in VASP, 4 runs (98 to 103 atoms): 155 to 209 s each on 16 vCPUs (AMD EPYC).", "r²SCAN optical spectrum in VASP, 4 runs (98 to 103 atoms): 338 to 649 s each on 16 vCPUs (AMD EPYC, Intel Xeon)."]}